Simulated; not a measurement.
{"property": "how strain changes a hop's barrier", "host": "zinc-blende AlAs", "formula": "AlAs", "defect": "an interstitial Ge", "symbol": "Ge_i", "method": "Plane-wave PAW DFT, in a supercell of 256 sites with one k-point away from Γ, Gaussian smearing of 0.01 eV and no symmetry, at 0 K and without vibrations, dispersion or spin–orbit coupling. The starts are the lowest form and the highest saddle of the lowest path for long-range travel that a search with elastic bands had found in r²SCAN, without strain and with an older build. r²SCAN relaxed the atoms to 0.005 eV/Å without strain, and to 0.01 at each strain of the series. The saddle, to twice those forces, came from a minimum-mode search that tested its curvature and order once but not its ends, and was mostly followed by relaxations across that mode and our own Newton steps along it. HSE06 and PBEsol each moved the atoms again, without strain. Each method has its own lattice and elastic constants, and its cutoff's middle is 450 eV in r²SCAN, 390 eV in HSE06 and 390 eV in PBEsol. Each relaxed cell was searched for lower electronic states. A strained one starts from the unstrained structure and magnetic order, so another form may come lower under strain. Dipoles come from the stress less the perfect supercell's, averaged over the defect's own symmetry. Charged formation energies have Kumagai and Oba's correction, with r²SCAN's static permittivity and its slope in the strain. Their dipoles take the band edge's own slope, in place of the program's estimated offset. A barrier is a plain difference of energies.", "known_error": "This kind missed its check against measurements. The main methods missed five measured migration volumes, all small, by 93% of their mean size on average. Only one was in a host with a gap, germanium, where r²SCAN has the right sign but over twice the size. No saddle's anisotropy was checked. A migration volume can depend on the supercell's size, mostly in oxides and Ge. In r²SCAN a larger supercell changed 13 of 77 migration volumes by over 10% and 0.5 Å³, with a median of 19% among those. Ten of them were among the 32 in oxides, and two among the five in Ge.", "definitions": "Strain and stress are positive in tension. The conventional cell's a lies along x and its b in the plane of x and y, and tensors are listed as xx, yy, zz, yz, xz and xy. The elastic dipole is minus the formation energy's slope in the strain, with the atoms' chemical potentials fixed. The relaxation volume is that energy's slope in the pressure, where 1 Å³ is 6.24 meV/GPa. It's the crystal's change of volume at a fixed number of sites. An atom's listed neighbours are only its nearest, and may leave out bonds that are over about a tenth longer. A charged defect's values depend on where its electrons go, and have the Fermi level tied to the valence band's top unless they name the conduction band. Where a strain splits either edge, dipoles and slopes take its mean. The barrier is the saddle's energy over the lowest form's, which needn't lie beside it, and leaves out the defect's formation. The migration dipole is the saddle's less the mean over the lowest form's orientations, and a positive migration volume means that pressure raises the barrier. Under biaxial strain the crystal is a film on the named plane with a free face, and under uniaxial stress a bar along the named direction with free sides, both by linear elasticity. Slopes are for the printed orientation under each equivalent plane or direction. The series takes at each sign the one that lowers the energy most, as if the defect could turn, and does so for the form and the saddle separately, so it gives the easiest copy of this hop, which needn't be enough for long-range travel. The barrier's slopes hold only while a strain splits the lowest form's orientations by less than kT.", "notes": ["This charge needn't be the stable one at a given Fermi level."], "host_crystal": {"space_group": "F-43m", "a_b_c_Å": {"r²SCAN": [5.679, 5.679, 5.679], "HSE06": [5.683, 5.683, 5.683], "PBEsol": [5.674, 5.674, 5.674]}, "volume_per_atom_Å3": {"r²SCAN": 22.89, "HSE06": 22.94, "PBEsol": 22.84}, "bulk_modulus_GPa": {"r²SCAN": 76, "HSE06": 76, "PBEsol": 72}, "elastic_constants_in_r²SCAN_GPa": {"C11": 116, "C12": 55, "C44": 58}, "band_gap_eV": {"r²SCAN": 1.81, "HSE06": 2.09, "PBEsol": 1.34}, "gap_under_pressure_meV_per_GPa": {"r²SCAN": -19.6, "HSE06": -21.4, "PBEsol": -23.3}}, "lowest_form": {"charge": 2, "net_spin_μB": 0, "structure_in_r²SCAN": {"point_group_within_0.04_Å": "-43m", "in_words": "One Ge lies between the sites, with 4 Al at 2.67 Å and 6 As at 2.86 Å.", "nearest_atoms_Å": ["Ge 0.00 0.00 0.00", "Al 1.54 -1.54 1.54", "Al -1.54 1.54 1.54", "Al -1.54 -1.54 -1.54", "Al 1.54 1.54 -1.54", "As -2.86 0.00 0.00", "As 0.00 -2.86 0.00", "As 2.86 0.00 0.00", "As 0.00 2.86 0.00", "As 0.00 0.00 2.86", "As 0.00 0.00 -2.86"]}, "Bader_charges_and_volumes_in_r²SCAN": "Ge +0.13 e and 17.8 Å³; the perfect host's Al +2.11 e and 7.2 Å³; the perfect host's As -2.11 e and 38.6 Å³", "elastic_dipole_eV": {"r²SCAN": [7.5, 7.5, 7.5, 0.0, 0.0, 0.0], "HSE06": [7.3, 7.3, 7.3, 0.0, 0.0, 0.0], "PBEsol": [6.9, 6.9, 6.9, 0.0, 0.0, 0.0]}, "relaxation_volume_Å3": {"r²SCAN": 15.9, "HSE06": 15.5, "PBEsol": 15.4}, "relaxation_volume_with_the_Fermi_level_at_the_conduction_band_Å3": {"r²SCAN": 9.6, "HSE06": 8.7, "PBEsol": 8.0}}, "saddle": {"charge": 2, "net_spin_μB": 0, "structure_in_r²SCAN": {"point_group_within_0.04_Å": "3m", "in_words": "One Ge lies between the sites, with 3 As at 2.54 Å and 3 Al at 2.64 Å.", "nearest_atoms_Å": ["Ge 0.00 0.00 0.00", "As 2.18 0.92 0.92", "As -0.92 0.92 -2.18", "As -0.92 -2.18 0.92", "Al 0.66 -0.66 2.47", "Al -2.47 -0.66 -0.66", "Al 0.66 2.47 -0.66"]}, "Bader_charges_and_volumes_in_r²SCAN": "Ge +0.10 e and 19.6 Å³", "elastic_dipole_eV": {"r²SCAN": [11.0, 11.0, 11.0, -3.4, 3.4, 3.4], "HSE06": [10.9, 10.9, 10.9, -3.5, 3.5, 3.5], "PBEsol": [10.1, 10.1, 10.1, -3.3, 3.3, 3.3]}, "relaxation_volume_Å3": {"r²SCAN": 23.4, "HSE06": 23.2, "PBEsol": 22.5}, "relaxation_volume_with_the_Fermi_level_at_the_conduction_band_Å3": {"r²SCAN": 17.1, "HSE06": 16.3, "PBEsol": 15.1}}, "hop": {"largest_moves_between_its_ends": "Ge by (-1.4, 1.4, 1.4) Å", "barrier_eV": {"r²SCAN": 1.6, "HSE06": 1.66, "PBEsol": 1.55}, "migration_dipole_eV": {"r²SCAN": [3.5, 3.5, 3.5, -3.4, 3.4, 3.4], "HSE06": [3.6, 3.6, 3.6, -3.5, 3.5, 3.5], "PBEsol": [3.2, 3.2, 3.2, -3.3, 3.3, 3.3]}, "migration_volume_Å3": {"r²SCAN": 7.4, "HSE06": 7.6, "PBEsol": 7.1}, "slopes_of_the_barrier": {"meV_per_%_of_biaxial_strain": {"(0 0 1), (0 1 0), (1 0 0)": {"r²SCAN": -37, "HSE06": -38, "PBEsol": -32}}, "meV_per_%_of_strain_under_uniaxial_stress": {"[1 1 0], [0 1 -1], [1 0 1]": {"r²SCAN": -53, "HSE06": -55, "PBEsol": -49}, "[1 -1 0], [1 0 -1], [0 1 1]": {"r²SCAN": 17, "HSE06": 18, "PBEsol": 18}}}, "classical_rates_with_an_assumed_prefactor_of_1e13_per_s": {"at_400_°C": {"log10_of_hops_per_s": {"r²SCAN": 1.0, "HSE06": 0.6, "PBEsol": 1.4}, "factor_at_1_GPa_of_pressure": {"r²SCAN": 0.45, "HSE06": 0.44, "PBEsol": 0.47}, "range_of_the_methods_in_decades": 0.8}}}, "agreement_of_the_methods": "Each of the defect's volumes and slopes has 3 methods. Of the 8 that aren't close to zero, they agree on every sign, and their range is a median 9% of the largest size.", "series_in_r²SCAN": {"hydrostatic_pressure": {"volume_change_%": [-1.5, 0.0, 1.5], "pressure_GPa": [1.17, 0.0, -1.1], "lowest_form": {"mean_distance_from_Ge_to_its_4_nearest_Al_Å": [2.656, 2.666, 2.676]}, "saddle": {"mean_distance_from_Ge_to_its_3_nearest_As_Å": [2.533, 2.54, 2.547]}, "barrier_eV": [1.652, 1.599, 1.547]}, "biaxial_strain_on_(0 0 1)_unless_another_is_named": {"strain_%": [-2.0, -1.0, 0.0, 1.0, 2.0], "stress_GPa": [-2.55, -1.23, 0.0, 1.15, 2.24], "volume_change_per_unit_strain": 1.05, "lowest_form": {"mean_distance_from_Ge_to_its_4_nearest_Al_Å": [2.652, 2.659, 2.666, 2.673, 2.68]}, "saddle": {"mean_distance_from_Ge_to_its_3_nearest_As_Å": [2.532, 2.535, 2.54, 2.545, 2.551]}, "barrier_eV": [1.65, 1.631, 1.599, 1.557, 1.504]}, "uniaxial_stress_along_[1 1 0]_unless_another_is_named": {"strain_%": [-1.0, 0.0, 1.0], "stress_GPa": [-1.2, 0.0, 1.15], "volume_change_per_unit_strain": 0.52, "lowest_form": {"mean_distance_from_Ge_to_its_4_nearest_Al_Å": [2.663, 2.666, 2.669]}, "saddle": {"direction": ["[1 -1 0]", null, "[1 1 0]"], "mean_distance_from_Ge_to_its_3_nearest_As_Å": [2.54, 2.54, 2.546]}, "barrier_eV": [1.581, 1.599, 1.544]}}, "run_times": ["r²SCAN relaxation and search for lower states of the perfect supercell, in the DFT code (256 atoms): 180 s on 32 vCPUs (AMD EPYC).", "r²SCAN relaxation and search for lower states, in the DFT code (257 atoms): 186 s on 32 vCPUs (AMD EPYC).", "r²SCAN relaxations and searches for lower states under strain of the perfect supercell, in the DFT code, 4 runs (256 atoms): 453 to 918 s each on 32 vCPUs (AMD EPYC).", "r²SCAN relaxations and searches for lower states under strain, in the DFT code (257 atoms): 1,735 s on 32 vCPUs (Intel Xeon).", "r²SCAN saddle search and search for lower states, in the DFT code (257 atoms): 2,810 s on 32 vCPUs (Intel Xeon).", "r²SCAN saddle searches and searches for lower states under strain, in the DFT code (257 atoms): 5,042 s on 32 vCPUs (AMD EPYC).", "HSE06 relaxation and search for lower states of the perfect supercell, in the DFT code (256 atoms): 62 s on one H200.", "HSE06 relaxation and search for lower states, in the DFT code (257 atoms): 68 s on one H100.", "HSE06 saddle search and search for lower states, in the DFT code (257 atoms): 107 s on one H100.", "PBEsol relaxation and search for lower states of the perfect supercell, in the DFT code (256 atoms): 256 s on 16 vCPUs (AMD EPYC).", "PBEsol relaxation and search for lower states, in the DFT code (257 atoms): 372 s on 16 vCPUs (AMD EPYC 9755).", "PBEsol saddle search and search for lower states, in the DFT code (257 atoms): 538 s on 16 vCPUs (AMD EPYC 9755)."]}